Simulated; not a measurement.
{"formula": "CuSiO3", "space_group": "Pmma", "property": "band gap and magnetic moments under pressure", "method": {"name": "r²SCAN+rVV10, from cells of slightly less and more volume with the shape and atoms relaxed, at 0 K", "program": "dft", "known_error": "In our tests of r²SCAN on nine mostly stiff crystals without moments, the gap's dE/d ln V was on average 1.0 eV from the measured one and its dE/dP 7 meV per GPa, though a soft crystal's error per GPa can be many times that, and those tests say nothing of a magnet's slopes."}, "notes": ["Its molecules, chains or layers are only weakly bound to one another, so the modulus, and any slope per GPa, is rough.", "The remaining notes are on the crystal's structure and ground state.", "A non-collinear magnetic order, of which none was calculated, may be lower.", "Without a U, the gap in r²SCAN+rVV10 of a compound with moments on an open d shell can be several times too narrow.", "r²SCAN+rVV10 can choose the wrong magnetic order, or give one to a crystal that really has none."], "caution": "Some of these results are doubtful; see the notes after them.", "values": {"gap_slope_with_pressure_meV_per_GPa": 6.6, "gap_slope_with_log_volume_eV": -0.32, "least_direct_gap_slope_with_log_volume_eV": -0.45, "log_moment_slope_with_log_volume": 0.04, "hydrostatic_bulk_modulus_GPa": 47.7}, "structure": {"cell": {"a": 8.579, "b": 2.833, "c": 4.612}, "sites": [["Cu", "2a", 0, 0, 0], ["Si", "2f", 0.25, 0.5, 0.4125], ["O", "2e", 0.25, 0, 0.6014], ["O", "4j", 0.0938, 0.5, 0.2165]], "relaxed_in": "r²SCAN+rVV10", "starting_structure": "a calculated one from the Materials Project"}, "ground_state": {"method": "r²SCAN+rVV10", "program": "dft", "energy_above_hull_meV_per_atom": 56, "band_gap_eV": 1.76, "magnetic_order": "antiferromagnetic"}, "notes_on_the_results": {"notes": ["With 2% less and more volume (steps of 0.02 in ln V), and the shape and atoms relaxed, in the same magnetic order, the pressure changes by +1.05 and −0.85 GPa, which is a bulk modulus of 47.7 GPa. Each 1% of volume changes a by 0.60%, b by 0.06% and c by 0.34%.", "The r²SCAN+rVV10 gap changes by +6 meV when squeezed and by −7 meV when stretched, so dE/d ln V is −0.32 eV and dE/dP is 6.6 meV per GPa.", "The least direct gap changes by +9 meV when squeezed and by −9 meV when stretched, so its dE/d ln V is −0.45 eV and its dE/dP is 9.3 meV per GPa.", "The integral of the spin density's size, which is 0.20 μB per atom, changes by −0.09% when squeezed and by +0.08% when stretched, so d ln m/d ln V is 0.04.", "A slope of under 1 eV in the volume is within the method's error, so even its sign is unsure.", "The remaining notes are on the crystal's structure and ground state.", "An estimate puts this formula's other structure higher. It rests on a stored DFT result in the DFT code's r²SCAN, shifted by a fit to the scale of the DFT code's r²SCAN+rVV10. Only the shift depends on a structure that a learned potential relaxed."]}, "run_times": {"this_property": ["r²SCAN+rVV10 relaxation in a fixed cell, 6 runs (40 atoms, 96 k-points, spin-polarised): from 32 s (1 step) to 6.1 min (7 steps) on 16 vCPUs, summing to 14 min.", "r²SCAN+rVV10 single point with band energies, 3 runs (40 atoms, 96 k-points, bands at 25 k-points, spin-polarised): 26 to 33 s each on 16 vCPUs (AMD EPYC), summing to 92 s.", "Together these used 4.2 vCPU-hours."]}}